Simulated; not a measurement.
{"material": "amorphous HfO₂ on InP", "family": "amorphous insulators on silicon, germanium and other cubic channels", "design": {"channel": "InP", "host": "Hf", "guest": null, "share": 0.5, "nitrogen": 0}, "what": "one periodic stack of amorphous HfO₂ and InP(001), with two interfaces", "formula": "Hf46In48O104P40", "method": "A stack is periodic, with two abrupt interfaces on InP(001), and has no native oxide, interlayer, hydrogen or fixed charge. Both of the channel's faces end in In. The insulator has just enough extra anions to take the electrons of the faces' cut bonds. The insulator was melted and quenched between the faces by the learned potential PET-MAD, with every mass set to 25 u, under restraints that keep the channel whole, its back bonds free of anions, the anions apart and the film unpolarised. Then r²SCAN relaxed it for up to about eight steps at one k-point, with the channel's inner planes held, and lined up the two sides by the potentials at their atoms. The insulator's edges are medians over 6 cells of the glass alone, which PET-MAD quenched and r²SCAN relaxed. They are from PBE0 with 1/ε∞ of exact exchange, in one snapshot of PET-MAD's zero-point and 300 K vibrations. The channel's edges are HSE06's at r²SCAN's lattice, with the valence edge raised as spin–orbit coupling raises r²SCAN's. The code is our DFT code, but for the channel's lattice and spin–orbit shift and the glass's ε∞, which are VASP's.", "check_against_measurements": {"summary": "This method failed its check, against internal photoemission from one group on 12 channels and photoemission from seven groups on silicon. Between channels, a change in the insulator's conduction edge over the channel's valence edge was 0.68 eV off (root mean square), where 0.5 was allowed and predicting no change gives 0.70. A change of insulator was 0.69 eV off for electrons, against 0.64, and 0.87 for holes, against 0.92. Without silica, both were about twice as far off as predicting no change. Against internal photoemission, the conduction edges of insulators other than silica lay 0.5 eV too low on silicon, on average, and 0.5 eV too high on germanium. Barriers for holes were 0.7 eV too high on average, and Al₂O₃'s and HfO₂'s on silicon 0.9 to 2.3 eV too high. Nine of the alloy channels weren't compared, SiGe among them. The channel's gap, which the barrier for electrons subtracts, is unchecked, as are the density, the permittivity and the bonds.", "properties": {}}, "caveats": ["The potential feels no long-range field, and it sets where the ions near the interface end up, and so the interface's dipole. Melting eight pairs again in r²SCAN moved their mean barriers by up to 0.7 eV, and the standard errors leave that out.", "A stack has a gap if r²SCAN gives it over 0.3 eV at its one k-point. The others are averaged in, and the mean is unsound if they are the majority.", "By our own rule, a cell is partly crystallised if its cations' strongest Bragg peak is over half a perfect crystal's. Glassy ones have 0.15 to 0.4 of it, and some lie between.", "The hybrid's gaps of these glasses can miss those of real films by about 2 eV either way. Silica's is 9.9 eV against a measured 8.9 (Afanas'ev and Stesmans, 2000)."], "this_stack": {"electron_barrier_ev": 2.502, "hole_barrier_ev": 2.401, "r2scan_gap_at_one_k_point_ev": 1.725}, "mean_of_all_stacks": {"electron_barrier_ev": 2.655, "hole_barrier_ev": 2.249, "percent_with_a_gap": 100.0}, "partly_crystallised": false, "strongest_bragg_peak_of_the_cations": 0.191, "mean_atom_of_the_channel_faces": {"bonds_to_insulator_anions": 2.375, "bonds_to_insulator_cations": 0.062, "bonds_along_the_face": 0.0, "share_with_under_four_bonds": 0.0}, "largest_force_left_ev_angstrom": 0.099, "quench_ps": 13.8, "structure_from_learned_potential": {"lattice_angstrom": [[11.81, 0.0, 0.0], [0.0, 11.81, 0.0], [0.0, 0.0, 32.481]], "sites_fractional": [["In", 0.9661, 0.9936, 0.4577], ["In", 0.2983, 0.2452, 0.465], ["In", 0.037, 0.5081, 0.4573], ["In", 0.2667, 0.7541, 0.4517], ["In", 0.4818, 0.9942, 0.4635], ["In", 0.7603, 0.2807, 0.4619], ["In", 0.4979, 0.4984, 0.4372], ["In", 0.739, 0.7449, 0.4581], ["P", 0.1433, 0.3645, 0.4137], ["P", 0.3721, 0.1133, 0.4094], ["P", 0.1183, 0.8806, 0.4158], ["P", 0.3727, 0.6329, 0.4009], ["P", 0.628, 0.3585, 0.4056], ["P", 0.8702, 0.1406, 0.4123], ["P", 0.6218, 0.8801, 0.4121], ["P", 0.8823, 0.6228, 0.4144], ["In", 0.0055, 0.2562, 0.3658], ["In", 0.2422, 0.9968, 0.3643], ["In", 0.9978, 0.7483, 0.366], ["In", 0.2443, 0.4945, 0.3631], ["In", 0.4943, 0.2393, 0.3627], ["In", 0.7485, 0.003, 0.3658], ["In", 0.5088, 0.7593, 0.3624], ["In", 0.7545, 0.5028, 0.3658], ["P", 0.125, 0.125, 0.3181], ["P", 0.375, 0.375, 0.3181], ["P", 0.125, 0.625, 0.3181], ["P", 0.375, 0.875, 0.3181], ["P", 0.625, 0.125, 0.3181], ["P", 0.875, 0.375, 0.3181], ["P", 0.625, 0.625, 0.3181], ["P", 0.875, 0.875, 0.3181], ["In", 0.0, 0.0, 0.2727], ["In", 0.25, 0.25, 0.2727], ["In", 0.0, 0.5, 0.2727], ["In", 0.25, 0.75, 0.2727], ["In", 0.5, 0.0, 0.2727], ["In", 0.75, 0.25, 0.2727], ["In", 0.5, 0.5, 0.2727], ["In", 0.75, 0.75, 0.2727], ["P", 0.125, 0.375, 0.2272], ["P", 0.375, 0.125, 0.2272], ["P", 0.125, 0.875, 0.2272], ["P", 0.375, 0.625, 0.2272], ["P", 0.625, 0.375, 0.2272], ["P", 0.875, 0.125, 0.2272], ["P", 0.625, 0.875, 0.2272], ["P", 0.875, 0.625, 0.2272], ["In", 0.0, 0.25, 0.1818], ["In", 0.25, 0.0, 0.1818], ["In", 0.0, 0.75, 0.1818], ["In", 0.25, 0.5, 0.1818], ["In", 0.5, 0.25, 0.1818], ["In", 0.75, 0.0, 0.1818], ["In", 0.5, 0.75, 0.1818], ["In", 0.75, 0.5, 0.1818], ["P", 0.125, 0.125, 0.1363], ["P", 0.375, 0.375, 0.1363], ["P", 0.125, 0.625, 0.1363], ["P", 0.375, 0.875, 0.1363], ["P", 0.625, 0.125, 0.1363], ["P", 0.875, 0.375, 0.1363], ["P", 0.625, 0.625, 0.1363], ["P", 0.875, 0.875, 0.1363], ["In", 0.9976, 0.0035, 0.0929], ["In", 0.2534, 0.2547, 0.0871], ["In", 0.0065, 0.4904, 0.0885], ["In", 0.2527, 0.7451, 0.0932], ["In", 0.5006, 0.0056, 0.0899], ["In", 0.7543, 0.2493, 0.0908], ["In", 0.4991, 0.4985, 0.0914], ["In", 0.7486, 0.7524, 0.0912], ["P", 0.1345, 0.3784, 0.0363], ["P", 0.3977, 0.1431, 0.0402], ["P", 0.1349, 0.883, 0.0532], ["P", 0.362, 0.6116, 0.047], ["P", 0.6369, 0.3855, 0.0474], ["P", 0.878, 0.1231, 0.0443], ["P", 0.6189, 0.8744, 0.0439], ["P", 0.8797, 0.6276, 0.047], ["In", 0.0319, 0.2145, 0.9988], ["In", 0.2685, 0.9979, 0.0092], ["In", 0.0176, 0.7538, 0.0094], ["In", 0.2489, 0.5292, 0.9836], ["In", 0.541, 0.27, 0.9922], ["In", 0.7666, 0.9773, 0.0006], ["In", 0.4723, 0.7516, 0.0054], ["In", 0.722, 0.5471, 0.0044], ["Hf", 0.3947, 0.4538, 0.5347], ["Hf", 0.2392, 0.2996, 0.7214], ["Hf", 0.7865, 0.2623, 0.7795], ["Hf", 0.9721, 0.0077, 0.8175], ["O", 0.8789, 0.9075, 0.7802], ["Hf", 0.1116, 0.5767, 0.6441], ["O", 0.3824, 0.3142, 0.6883], ["O", 0.0228, 0.5362, 0.6943], ["Hf", 0.0411, 0.2111, 0.5364], ["Hf", 0.2839, 0.8427, 0.604], ["Hf", 0.1343, 0.1008, 0.9132], ["O", 0.2752, 0.2307, 0.7776], ["O", 0.1861, 0.7582, 0.5652], ["O", 0.1503, 0.0901, 0.976], ["O", 0.6841, 0.8251, 0.8281], ["O", 0.4891, 0.6005, 0.5316], ["O", 0.7715, 0.5261, 0.5685], ["O", 0.4443, 0.1516, 0.498], ["Hf", 0.6579, 0.8814, 0.8858], ["O", 0.5927, 0.9369, 0.5123], ["O", 0.0119, 0.6032, 0.7971], ["O", 0.7933, 0.4193, 0.4998], ["O", 0.9364, 0.7829, 0.6991], ["O", 0.3747, 0.0927, 0.8267], ["O", 0.8751, 0.1402, 0.808], ["O", 0.9409, 0.1384, 0.6408], ["Hf", 0.824, 0.2525, 0.6221], ["Hf", 0.35, 0.9293, 0.8608], ["O", 0.5104, 0.957, 0.8739], ["Hf", 0.0976, 0.3778, 0.9009], ["Hf", 0.4033, 0.559, 0.7757], ["Hf", 0.3509, 0.0276, 0.6775], ["Hf", 0.4715, 0.7405, 0.6967], ["Hf", 0.0496, 0.4406, 0.8043], ["Hf", 0.5701, 0.397, 0.8319], ["O", 0.2477, 0.4915, 0.6497], ["O", 0.9079, 0.3854, 0.7723], ["Hf", 0.2174, 0.7692, 0.7794], ["O", 0.3438, 0.8578, 0.977], ["O", 0.3485, 0.6353, 0.9387], ["O", 0.0203, 0.006, 0.6928], ["Hf", 0.557, 0.5396, 0.9253], ["O", 0.7308, 0.5089, 0.9433], ["O", 0.5084, 0.4024, 0.9526], ["Hf", 0.8655, 0.0722, 0.6949], ["Hf", 0.5926, 0.0788, 0.7248], ["O", 0.422, 0.0474, 0.7354], ["O", 0.7898, 0.2941, 0.9034], ["O", 0.8547, 0.6022, 0.8613], ["O", 0.2052, 0.188, 0.5163], ["O", 0.3034, 0.4789, 0.7339], ["O", 0.8199, 0.5387, 0.7192], ["O", 0.3672, 0.7112, 0.7433], ["Hf", 0.6994, 0.6505, 0.841], ["O", 0.2053, 0.2242, 0.8786], ["O", 0.6895, 0.161, 0.5054], ["O", 0.9411, 0.088, 0.5139], ["Hf", 0.8398, 0.4543, 0.8993], ["O", 0.3163, 0.7722, 0.8807], ["O", 0.5223, 0.0533, 0.6661], ["O", 0.2167, 0.9064, 0.7342], ["O", 0.5673, 0.5965, 0.8034], ["O", 0.438, 0.8045, 0.5816], ["O", 0.9792, 0.5825, 0.5134], ["Hf", 0.1164, 0.1256, 0.6523], ["Hf", 0.9307, 0.9186, 0.9261], ["O", 0.6931, 0.0592, 0.8708], ["O", 0.6587, 0.2448, 0.8233], ["O", 0.4774, 0.2597, 0.8587], ["O", 0.0975, 0.2829, 0.6812], ["O", 0.199, 0.423, 0.8426], ["O", 0.7835, 0.6855, 0.779], ["O", 0.8624, 0.3688, 0.66], ["Hf", 0.3904, 0.4793, 0.6814], ["O", 0.113, 0.715, 0.7351], ["O", 0.892, 0.8289, 0.8757], ["O", 0.253, 0.5126, 0.5557], ["O", 0.2872, 0.6329, 0.8137], ["O", 0.1252, 0.1693, 0.5901], ["O", 0.4473, 0.5128, 0.8744], ["Hf", 0.6196, 0.0778, 0.6151], ["O", 0.2256, 0.1227, 0.7101], ["O", 0.1743, 0.6278, 0.4803], ["O", 0.297, 0.1432, 0.6349], ["O", 0.0862, 0.8202, 0.8174], ["O", 0.4187, 0.4031, 0.8024], ["O", 0.6498, 0.1507, 0.9663], ["Hf", 0.3001, 0.143, 0.5721], ["O", 0.917, 0.2934, 0.5729], ["O", 0.6264, 0.713, 0.893], ["O", 0.402, 0.8312, 0.4844], ["O", 0.6745, 0.7213, 0.521], ["Hf", 0.7464, 0.0041, 0.5217], ["O", 0.6682, 0.2287, 0.5908], ["O", 0.0558, 0.247, 0.9359], ["O", 0.6874, 0.4264, 0.7841], ["O", 0.64, 0.5811, 0.4612], ["Hf", 0.1342, 0.6185, 0.5409], ["O", 0.8305, 0.8984, 0.4832], ["O", 0.3116, 0.8988, 0.8026], ["O", 0.453, 0.6251, 0.6559], ["O", 0.3922, 0.2992, 0.5613], ["O", 0.2833, 0.9791, 0.5704], ["Hf", 0.9102, 0.4571, 0.5473], ["O", 0.1498, 0.6776, 0.9772], ["O", 0.8886, 0.2114, 0.7257], ["Hf", 0.2679, 0.0494, 0.7708], ["Hf", 0.7573, 0.1427, 0.9206], ["Hf", 0.3192, 0.2762, 0.8348], ["Hf", 0.9996, 0.7074, 0.8509], ["O", 0.3742, 0.4084, 0.4767], ["Hf", 0.0997, 0.8494, 0.6925], ["Hf", 0.6638, 0.5398, 0.5218], ["O", 0.1597, 0.7378, 0.6482], ["O", 0.6223, 0.7542, 0.7281], ["Hf", 0.235, 0.7828, 0.9373], ["O", 0.1242, 0.6511, 0.8845], ["O", 0.1947, 0.9567, 0.6496], ["Hf", 0.2913, 0.5811, 0.8789], ["O", 0.5694, 0.3944, 0.5282], ["O", 0.0248, 0.3592, 0.508], ["O", 0.2644, 0.9934, 0.9059], ["O", 0.1088, 0.3794, 0.7515], ["O", 0.5809, 0.6375, 0.9778], ["O", 0.8953, 0.8555, 0.9829], ["Hf", 0.9617, 0.3727, 0.7102], ["O", 0.8944, 0.0797, 0.948], ["O", 0.7333, 0.1329, 0.6595], ["Hf", 0.9437, 0.6529, 0.7355], ["O", 0.661, 0.218, 0.7401], ["O", 0.2307, 0.4605, 0.9235], ["O", 0.5193, 0.5375, 0.7249], ["O", 0.6643, 0.4917, 0.8711], ["O", 0.9784, 0.4648, 0.9316], ["O", 0.0087, 0.0314, 0.8798], ["O", 0.0893, 0.8712, 0.9359], ["O", 0.7387, 0.934, 0.9352], ["O", 0.7315, 0.9759, 0.7183], ["Hf", 0.5478, 0.2271, 0.5397], ["Hf", 0.7244, 0.8603, 0.7682], ["Hf", 0.56, 0.108, 0.8348], ["O", 0.7291, 0.9896, 0.5815], ["Hf", 0.511, 0.7779, 0.5295], ["O", 0.9737, 0.3889, 0.8559], ["O", 0.6087, 0.0114, 0.7849], ["O", 0.0364, 0.5423, 0.5901], ["Hf", 0.6767, 0.5679, 0.7481], ["O", 0.1154, 0.0576, 0.7957], ["O", 0.3914, 0.8625, 0.6648], ["O", 0.4848, 0.1055, 0.5798]]}, "structure_after_r2scan": {"lattice_angstrom": [[11.81, 0.0, 0.0], [0.0, 11.81, 0.0], [0.0, 0.0, 32.481]], "sites_fractional": [["In", 0.9653, 0.9896, 0.4568], ["In", 0.2957, 0.2411, 0.4633], ["In", 0.0337, 0.5037, 0.4571], ["In", 0.2635, 0.7501, 0.4517], ["In", 0.48, 0.9908, 0.4626], ["In", 0.7601, 0.2761, 0.4607], ["In", 0.4964, 0.4968, 0.4366], ["In", 0.7394, 0.7417, 0.4576], ["P", 0.1425, 0.3615, 0.4138], ["P", 0.3718, 0.1099, 0.4081], ["P", 0.1174, 0.8782, 0.4156], ["P", 0.3712, 0.6318, 0.4006], ["P", 0.6264, 0.3561, 0.4053], ["P", 0.8711, 0.1384, 0.4115], ["P", 0.622, 0.8788, 0.412], ["P", 0.8819, 0.6204, 0.414], ["In", 0.0058, 0.2553, 0.3655], ["In", 0.2405, 0.9946, 0.3639], ["In", 0.9969, 0.7466, 0.366], ["In", 0.2426, 0.4925, 0.3633], ["In", 0.4928, 0.238, 0.3625], ["In", 0.7479, 0.002, 0.3657], ["In", 0.5084, 0.7588, 0.3625], ["In", 0.7531, 0.5013, 0.3661], ["P", 0.125, 0.125, 0.3181], ["P", 0.375, 0.375, 0.3181], ["P", 0.125, 0.625, 0.3181], ["P", 0.375, 0.875, 0.3181], ["P", 0.625, 0.125, 0.3181], ["P", 0.875, 0.375, 0.3181], ["P", 0.625, 0.625, 0.3181], ["P", 0.875, 0.875, 0.3181], ["In", 0.0, 0.0, 0.2727], ["In", 0.25, 0.25, 0.2727], ["In", 0.0, 0.5, 0.2727], ["In", 0.25, 0.75, 0.2727], ["In", 0.5, 0.0, 0.2727], ["In", 0.75, 0.25, 0.2727], ["In", 0.5, 0.5, 0.2727], ["In", 0.75, 0.75, 0.2727], ["P", 0.125, 0.375, 0.2272], ["P", 0.375, 0.125, 0.2272], ["P", 0.125, 0.875, 0.2272], ["P", 0.375, 0.625, 0.2272], ["P", 0.625, 0.375, 0.2272], ["P", 0.875, 0.125, 0.2272], ["P", 0.625, 0.875, 0.2272], ["P", 0.875, 0.625, 0.2272], ["In", 0.0, 0.25, 0.1818], ["In", 0.25, 0.0, 0.1818], ["In", 0.0, 0.75, 0.1818], ["In", 0.25, 0.5, 0.1818], ["In", 0.5, 0.25, 0.1818], ["In", 0.75, 0.0, 0.1818], ["In", 0.5, 0.75, 0.1818], ["In", 0.75, 0.5, 0.1818], ["P", 0.125, 0.125, 0.1363], ["P", 0.375, 0.375, 0.1363], ["P", 0.125, 0.625, 0.1363], ["P", 0.375, 0.875, 0.1363], ["P", 0.625, 0.125, 0.1363], ["P", 0.875, 0.375, 0.1363], ["P", 0.625, 0.625, 0.1363], ["P", 0.875, 0.875, 0.1363], ["In", 0.9944, 0.0065, 0.0927], ["In", 0.2521, 0.2561, 0.0862], ["In", 0.0046, 0.4912, 0.0884], ["In", 0.2532, 0.7446, 0.093], ["In", 0.5001, 0.0037, 0.0898], ["In", 0.7541, 0.2497, 0.0903], ["In", 0.496, 0.5007, 0.0904], ["In", 0.7449, 0.754, 0.091], ["P", 0.1263, 0.3768, 0.0344], ["P", 0.3971, 0.1424, 0.0401], ["P", 0.1339, 0.8851, 0.0543], ["P", 0.3507, 0.6051, 0.0455], ["P", 0.6356, 0.386, 0.0467], ["P", 0.8725, 0.1204, 0.0424], ["P", 0.6075, 0.8656, 0.0426], ["P", 0.8762, 0.6284, 0.0473], ["In", 0.0273, 0.2091, 0.9958], ["In", 0.2679, 0.996, 0.0093], ["In", 0.0098, 0.762, 0.0113], ["In", 0.22, 0.5319, 0.981], ["In", 0.5423, 0.2631, 0.9927], ["In", 0.7493, 0.9783, 0.0008], ["In", 0.4586, 0.7401, 0.0014], ["In", 0.7216, 0.5455, 0.0033], ["Hf", 0.3931, 0.4498, 0.5327], ["Hf", 0.2419, 0.2842, 0.7204], ["Hf", 0.7807, 0.2634, 0.7743], ["Hf", 0.9688, 0.0185, 0.8145], ["O", 0.8699, 0.9182, 0.7797], ["Hf", 0.1022, 0.5667, 0.6446], ["O", 0.3823, 0.3051, 0.686], ["O", 0.0126, 0.5204, 0.6942], ["Hf", 0.0393, 0.2069, 0.5348], ["Hf", 0.2807, 0.8355, 0.6017], ["Hf", 0.1272, 0.0839, 0.9131], ["O", 0.2869, 0.2161, 0.7752], ["O", 0.181, 0.7543, 0.563], ["O", 0.1541, 0.0908, 0.9755], ["O", 0.6784, 0.8156, 0.8252], ["O", 0.487, 0.5965, 0.5281], ["O", 0.7689, 0.5221, 0.5673], ["O", 0.4427, 0.1473, 0.4967], ["Hf", 0.6679, 0.871, 0.8839], ["O", 0.5925, 0.9322, 0.5108], ["O", 0.0127, 0.5934, 0.797], ["O", 0.7926, 0.4157, 0.4982], ["O", 0.9304, 0.7772, 0.7011], ["O", 0.3774, 0.0792, 0.8254], ["O", 0.8771, 0.1541, 0.806], ["O", 0.9384, 0.1294, 0.6387], ["Hf", 0.8218, 0.244, 0.6205], ["Hf", 0.3553, 0.921, 0.8594], ["O", 0.5175, 0.9455, 0.8714], ["Hf", 0.0986, 0.3618, 0.8958], ["Hf", 0.396, 0.5509, 0.7761], ["Hf", 0.3495, 0.017, 0.6753], ["Hf", 0.4627, 0.7296, 0.6965], ["Hf", 0.044, 0.4284, 0.8012], ["Hf", 0.5697, 0.3873, 0.8294], ["O", 0.2378, 0.4826, 0.6513], ["O", 0.9022, 0.3895, 0.7643], ["Hf", 0.2059, 0.7575, 0.7786], ["O", 0.3357, 0.8565, 0.9755], ["O", 0.3258, 0.6385, 0.941], ["O", 0.018, 0.9953, 0.6897], ["Hf", 0.5661, 0.5286, 0.9238], ["O", 0.7401, 0.5098, 0.9419], ["O", 0.5225, 0.3877, 0.9491], ["Hf", 0.8627, 0.0593, 0.6921], ["Hf", 0.59, 0.0687, 0.7221], ["O", 0.4209, 0.0308, 0.7334], ["O", 0.7837, 0.2895, 0.9038], ["O", 0.852, 0.5931, 0.8588], ["O", 0.2031, 0.1829, 0.5146], ["O", 0.2998, 0.4633, 0.7345], ["O", 0.7985, 0.5588, 0.7111], ["O", 0.3564, 0.7005, 0.7426], ["Hf", 0.6962, 0.6417, 0.8388], ["O", 0.2053, 0.2054, 0.8773], ["O", 0.6874, 0.1567, 0.5039], ["O", 0.9378, 0.0855, 0.5123], ["Hf", 0.8425, 0.4467, 0.8972], ["O", 0.3228, 0.7656, 0.8808], ["O", 0.519, 0.0464, 0.6636], ["O", 0.2089, 0.8937, 0.7341], ["O", 0.5601, 0.5884, 0.803], ["O", 0.4347, 0.7969, 0.5795], ["O", 0.9751, 0.5789, 0.5129], ["Hf", 0.1153, 0.1118, 0.6494], ["Hf", 0.9194, 0.9156, 0.9267], ["O", 0.6977, 0.0547, 0.8689], ["O", 0.6556, 0.2374, 0.8184], ["O", 0.4783, 0.2493, 0.8571], ["O", 0.1034, 0.2688, 0.678], ["O", 0.1902, 0.3992, 0.8377], ["O", 0.7834, 0.6792, 0.7784], ["O", 0.8605, 0.3582, 0.6591], ["Hf", 0.3839, 0.4705, 0.6812], ["O", 0.1084, 0.7005, 0.7326], ["O", 0.8723, 0.8185, 0.8779], ["O", 0.2527, 0.5095, 0.5544], ["O", 0.2793, 0.6237, 0.814], ["O", 0.1227, 0.1597, 0.5879], ["O", 0.4454, 0.518, 0.8771], ["Hf", 0.617, 0.072, 0.6129], ["O", 0.2262, 0.1088, 0.7086], ["O", 0.1709, 0.6229, 0.4796], ["O", 0.2942, 0.1332, 0.633], ["O", 0.0712, 0.814, 0.8138], ["O", 0.4142, 0.3969, 0.8041], ["O", 0.6545, 0.1412, 0.969], ["Hf", 0.2987, 0.1367, 0.5702], ["O", 0.9163, 0.2881, 0.5721], ["O", 0.6307, 0.7052, 0.8916], ["O", 0.4005, 0.8274, 0.4832], ["O", 0.6742, 0.7163, 0.5198], ["Hf", 0.7458, 0.0004, 0.5198], ["O", 0.6648, 0.2239, 0.5896], ["O", 0.0546, 0.2365, 0.9328], ["O", 0.684, 0.4227, 0.7811], ["O", 0.6414, 0.5773, 0.4591], ["Hf", 0.1311, 0.6126, 0.5403], ["O", 0.8305, 0.894, 0.4819], ["O", 0.3019, 0.8858, 0.803], ["O", 0.4425, 0.6165, 0.6549], ["O", 0.3896, 0.2947, 0.5594], ["O", 0.2817, 0.9725, 0.5687], ["Hf", 0.9079, 0.4526, 0.5469], ["O", 0.1316, 0.6866, 0.9747], ["O", 0.8859, 0.1981, 0.7235], ["Hf", 0.2682, 0.035, 0.7694], ["Hf", 0.7546, 0.1372, 0.9202], ["Hf", 0.3182, 0.2618, 0.8334], ["Hf", 0.9911, 0.7047, 0.8499], ["O", 0.3706, 0.405, 0.4751], ["Hf", 0.0949, 0.8376, 0.6916], ["Hf", 0.6632, 0.5346, 0.5198], ["O", 0.1505, 0.7268, 0.6466], ["O", 0.6132, 0.7471, 0.7285], ["Hf", 0.2233, 0.7899, 0.9343], ["O", 0.1196, 0.6681, 0.8847], ["O", 0.1931, 0.9451, 0.6478], ["Hf", 0.2917, 0.5849, 0.8805], ["O", 0.5671, 0.3904, 0.5266], ["O", 0.0241, 0.3564, 0.5071], ["O", 0.2599, 0.9759, 0.9037], ["O", 0.107, 0.354, 0.7507], ["O", 0.5759, 0.6284, 0.9757], ["O", 0.8851, 0.8576, 0.9837], ["Hf", 0.9699, 0.3504, 0.7065], ["O", 0.8974, 0.0793, 0.9445], ["O", 0.7316, 0.1233, 0.6571], ["Hf", 0.9341, 0.6413, 0.7344], ["O", 0.6567, 0.2102, 0.736], ["O", 0.2216, 0.4589, 0.9192], ["O", 0.509, 0.5356, 0.724], ["O", 0.6639, 0.4806, 0.8689], ["O", 0.9832, 0.4541, 0.9276], ["O", 0.0018, 0.0214, 0.876], ["O", 0.0824, 0.8909, 0.9374], ["O", 0.7318, 0.9363, 0.9353], ["O", 0.7261, 0.9652, 0.7147], ["Hf", 0.5453, 0.2233, 0.5383], ["Hf", 0.7218, 0.8558, 0.7667], ["Hf", 0.5628, 0.0981, 0.8334], ["O", 0.7282, 0.9865, 0.5794], ["Hf", 0.5103, 0.7731, 0.5276], ["O", 0.9674, 0.3778, 0.8524], ["O", 0.6092, 0.0041, 0.7827], ["O", 0.0339, 0.5332, 0.5894], ["Hf", 0.6675, 0.5702, 0.7453], ["O", 0.1146, 0.0588, 0.7924], ["O", 0.3875, 0.8514, 0.6632], ["O", 0.4823, 0.1004, 0.5779]]}, "definitions": "The barrier for holes is the channel's valence edge less the insulator's, and that for electrons is the insulator's conduction edge less the channel's. By our own rule, the glass's valence edge passes over one filled level for every 20 anions, which in oxides usually puts it 0.2 to 0.7 eV under the highest, and with nitrogen can put it further. Its conduction edge passes over up to as many empty levels that are spread over fewer than ten atoms.", "run_times": ["r²SCAN and HSE06 on the channel's crystal in our DFT code (8 atoms): 28 s on 16 vCPUs (AMD EPYC).", "melt, quench and vibrations of the glass with PET-MAD, 6 runs (99 atoms): 858 to 1,550 s each on 4 vCPUs (AMD EPYC, Intel Xeon).", "r²SCAN relaxation of the glass in our DFT code, 6 runs (99 atoms): 121 to 575 s each on 16 vCPUs (AMD EPYC, Intel Xeon).", "levels of the glass in our DFT code, once with HSE06 and twice with dielectric-dependent PBE0, 6 runs (99 atoms): 457 to 883 s each on 16 vCPUs (AMD EPYC, Intel Xeon).", "melt and quench of the insulator on the channel with PET-MAD, 10 runs (238 atoms): 680 to 1,506 s each on 16 vCPUs (AMD EPYC, Intel Xeon).", "r²SCAN relaxation of the stack in our DFT code, 10 runs (238 atoms): 224 to 832 s each on 16 vCPUs (AMD EPYC, Intel Xeon)."]}